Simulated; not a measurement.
{"formula": "LiFe2I6", "space_group": "C2/c", "property": "altermagnetism and spin splitting", "method": {"name": "r²SCAN+U+rVV10 (U = 2.5 eV on Fe)", "program": "dft", "known_error": "Its classing of a given order agreed with a second analysis for all 137 antiferromagnets in our tests, and r²SCAN overstated the largest splitting by 40% in the one metal that we set against photoemission (Yang et al., arXiv:2405.12575)."}, "notes": ["These values belong to the calculated collinear order, which may well not be the real one, and another order would have others.", "The remaining notes are on the crystal's structure and ground state.", "In our tests on five chlorides and bromides, the gap in r²SCAN with a U was up to 1.5 eV too narrow.", "With spin–orbit coupling a gap in r²SCAN+U+rVV10 is usually too narrow, so it needn't be nearer the real one than the gap without.", "r²SCAN+U+rVV10 can choose the wrong magnetic order, or give one to a crystal that really has none."], "caution": "The crystal's structure or ground state is in some doubt; see the notes after the results.", "structure": {"cell": {"a": 10.388, "b": 10.056, "c": 14.133, "beta": 110.86}, "sites": [["Li", "4e", 0, 0.1943, 0.25], ["Fe", "8f", 0.2296, 0.1402, 0.9214], ["I", "8f", 0.0547, 0.3331, 0.9116], ["I", "8f", 0.1254, 0.0869, 0.4373], ["I", "8f", 0.2091, 0.365, 0.2401]], "relaxed_in": "r²SCAN+U+rVV10 (U = 2.5 eV on Fe)", "starting_structure": "a calculated one from the Alexandria database"}, "values": {"is_altermagnet": true, "largest_spin_moment_within_a_sphere_μB": 3.71, "wave_type": "d", "mean_splitting_in_the_top_1_eV_of_filled_states_eV": 0.027, "mean_splitting_in_the_bottom_1_eV_of_empty_states_eV": 0.021, "largest_splitting_in_those_filled_states_eV": 0.158, "is_clearly_below_other_sorts_of_order": null, "best_other_order_less_best_altermagnet_meV_per_magnetic_atom": 1.8}, "ground_state": {"method": "r²SCAN+U+rVV10", "program": "dft", "energy_above_hull_meV_per_atom": 81, "magnetic_order": "antiferromagnetic"}, "notes_on_the_results": {"notes": ["In the calculated order, spins are parallel out to 3.05 Å, and opposed in all of the Fe–Fe pairs at 5.46 Å and in none at 5.96 Å. The real crystal's pattern can be another.", "It is an altermagnet, of d-wave type. No translation or inversion takes one spin's atoms to the other's, but a twofold rotation does. So the two spins' bands are split, with a sign that changes across two surfaces through Γ. Of the orders that were searched, the best that isn't an altermagnet lies 2.7 meV per Fe higher. That compares the best order of each sort on the structure and k-points of the search's rougher runs, and so leaves out what each gains by relaxing. An order that alternates from cell to cell is no altermagnet. For each of the 5 distinct ways to double the cell, the one that is most like this order was also run, with no atom moved from this order's own relaxed structure. The lowest of those, which alternates across the (1 1 −1) planes, lies 1.8 meV per Fe higher. The energy that is given for the best other order counts the lowest of the doubled cells too.", "The splittings leave out spin–orbit coupling, and are between each band and the same band of the other spin at its k-point. A mean splitting is over a mesh of 251 k-points that is skewed to keep off the planes where symmetry allows no splitting. The largest splitting found in the top 1 eV of the filled states is 0.16 eV, between −0.86 and −0.70 eV from the valence top, at a point near k = (0.46, 0.5, −0.07). Bands are paired in order of energy, which understates a splitting where they cross. Here k is in the reciprocal axes of the conventional cell.", "The remaining notes are on the crystal's structure and ground state.", "The crystal's relaxation moved far from the starting structure.", "The ground state's band edges weren't searched for again with spin–orbit coupling, so its gap with that may be too wide."]}, "run_times": {"this_property": ["r²SCAN+U+rVV10 single point with band energies (18 atoms, 60 k-points, bands at 125 k-points, spin-polarised): 2.5 min on 16 vCPUs (Intel Xeon).", "r²SCAN+U+rVV10 single point, 6 runs (spin-polarised): from 32 s (18 atoms, 32 k-points) to 59 s (36 atoms, 16 k-points) on 16 vCPUs (Intel Xeon), summing to 4.5 min.", "Together these used 1.9 vCPU-hours."]}}